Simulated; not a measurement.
{"formula": "ZrTi3Sb2P2", "space_group": "P3m1", "property": "phonon-limited electrical resistivity", "method": {"name": "Harmonic phonons and their coupling to the electrons by linear response in r²SCAN, without spin–orbit coupling, and then the Boltzmann equation, whose result our own script scales to the converged plasma energy", "program": "dft", "known_error": "In our tests it gave 0.35 to 1.6 times the measured resistivities of 37 compounds, and typically 0.85 times."}, "notes": ["Zr and Ti are ordered here on sites with like surroundings, over which a real sample may mix them at random. The resistivity is the ordered model's. Scattering by disorder is left out, and can far outweigh the phonons', so the disordered alloy's may be many times higher.", "The mesh of phonons stands for a supercell 11 Å wide. The electrons' smearing of 0.4 eV, with which the phonons were calculated, can hide a weak charge-density wave. For the sums over the Fermi surface, the phonons and their coupling were interpolated onto a much denser mesh.", "The resistivity that is given without an axis is the inverse of the conductivity's mean over directions, the mean free path is a mean too, and the plasma energy a root mean square.", "In our tests on 20 superconductors, λ in r²SCAN was typically 1.5 times the value inferred from experiment."], "caution": "Some of these results are doubtful; see the notes after them.", "structure": {"cell": {"a": 3.693, "c": 12.753}, "sites": [["Zr", "1a", 0, 0, 0], ["Ti", "1a", 0, 0, 0.3041], ["Ti", "1b", "1/3", "2/3", 0.4995], ["Ti", "1b", "1/3", "2/3", 0.7904], ["Sb", "1a", 0, 0, 0.6449], ["Sb", "1b", "1/3", "2/3", 0.1601], ["P", "1c", "2/3", "1/3", 0.4019], ["P", "1c", "2/3", "1/3", 0.8859]], "relaxed_in": "r²SCAN", "starting_structure": "a calculated one from the Open Quantum Materials Database"}, "values": {"resistivity_300K_microohm_cm": 37, "resistivity_by_axis_300K_microohm_cm": {"a": 36, "c": 40}, "resistivity_rise_300K_percent_per_K": 0.39, "resistivity_77K_microohm_cm": 3.8, "resistivity_of_8nm_wire_along_best_of_three_axes_300K_microohm_cm": 68, "current_weighted_mean_free_path_300K_nm": 11, "drude_lifetime_300K_fs": 28, "electronic_thermal_conductivity_by_wiedemann_franz_300K_W_per_m_K": 20, "plasma_energy_eV": 2.2, "plasma_energy_by_axis_eV": {"a": 2.3, "c": 1.9}, "root_mean_square_fermi_speed_1e6_m_per_s": 0.32, "states_of_both_spins_at_fermi_level_per_eV_per_atom": 0.33, "electron_phonon_coupling_lambda": 0.15, "transport_electron_phonon_coupling": 0.17, "phonon_energy_below_which_half_of_the_transport_coupling_lies_meV": 26, "phonon_energy_below_which_half_of_the_resistivity_at_77K_lies_meV": 22}, "ground_state": {"method": "r²SCAN", "program": "dft", "energy_above_hull_meV_per_atom": 9, "magnetic_order": "none"}, "notes_on_the_results": {"notes": ["In μΩ cm, the resistivity is 1207 times the transport coupling, λ_tr, over the square of the plasma energy in eV, times 0.91 for how fully 300 K excites the phonons, and times 0.95 for the rest: the current favours the states that scatter least, and the bands change within kT of the Fermi level. The rise with temperature and the value at 77 K are by Ziman's formula, which at 77 K lay 10 to 80% above the full Boltzmann equation in our tests.", "The wire is a square one along a, the best of three directions at right angles, whose walls scatter every electron diffusely. Wires in other directions may differ: in our two tests on cubic metals, they gave up to 7% more in NiAl, and about twice as much in ReO₃.", "The mean free path isn't scaled to the converged plasma energy, and its convergence with the mesh for the Fermi surface wasn't checked. With an eighth of the points on the mesh for the Fermi surface, the resistivity comes out within 1%, and the wire's differs by 1%. The full mesh's density of states is within 3% of the converged one. The phonons' own mesh wasn't refined. The phonons were calculated directly at none of the wavevectors that would double the primitive cell, so an instability there could be missed."]}, "run_times": {"this_property": ["r²SCAN single point, 2 runs (8 atoms): 7 s (72 k-points) and 23 s (676 k-points) on 4 vCPUs (Intel Xeon).", "r²SCAN relaxation (8 atoms, 300 k-points, 2 steps): 13 s on 16 vCPUs (Intel Xeon).", "r²SCAN DFPT electron–phonon coupling with its ground state, Boltzmann resistivity and Eliashberg equations (8 atoms, 243 k-points, 9-point q-mesh, 4,608-point fine k- and q-mesh): 18 min on 60 vCPUs (Intel Xeon).", "Together these used 18 vCPU-hours."]}}